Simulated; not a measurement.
{"defect": "interstitial O", "place": "8.7 Å into the Si₀.₇₅Ge₀.₂₅ from interface 1, strained Si₀.₇₅Ge₀.₂₅(110) under SiO₂", "stack": "SiO₂ on strained Si₀.₇₅Ge₀.₂₅(110)", "series": ["interstitial O in a stack of SiO₂ on strained Si₀.₇₅Ge₀.₂₅(110), by its depth at interface 1, strained Si₀.₇₅Ge₀.₂₅(110) under SiO₂"], "model": "The clean cell has 231 atoms and is 10.9 × 11.5 Å in the plane. It repeats 19 Å of Si₀.₇₅Ge₀.₂₅ and 12 Å of amorphous SiO₂, with no vacuum. In the plane the Si₀.₇₅Ge₀.₂₅ has r²SCAN's lattice constant of Si (a = 5.444 Å). The alloy has its share of Ge in each plane, at random, but its atoms that bond to the film's anions are all Si, and so are those that bear H. Its band edges are those of a 16-atom cell, which in r²SCAN lay within 0.06 eV (about 10% of the gap) of the mean of six random 64-atom ones. The film is one small, fully bonded network of about 2.3 g/cm³, which stands in for the glass. The channel's atoms with one, two and three bonds to O number 10, 1 and 0 at interface 1, and 10, 0 and 0 at interface 2. The cell has the bonds of a model of SiO₂ on Si(110). That is one of 48 networks that were annealed by switching bonds under a model of springs, with six H atoms on chosen sorts of site. The learned potential PET-MAD relaxed the lowest, and r²SCAN chose among eight for a low energy, a clean gap, a small field in the channel and a usual density. The cell was aged until 47 anneals and pushes with PET-MAD proposed nothing that r²SCAN put 0.01 eV lower. r²SCAN then relaxed its atoms and its period. A real interface has many local structures, and this is only one.", "method": "Plane-wave PAW DFT in our DFT code, with waves that fade out about a cutoff of 510 eV and end at 561, the one k-point (¼, ¼, ¼) and 0.01 eV of Gaussian smearing. The meta-GGA r²SCAN and the screened hybrid HSE06 each relaxed all the atoms, at a fixed lattice. The learned potential PET-MAD, which knows no charge, relaxed 68 starts near this site and proposed 30 forms. Rough neutral single points, and then the relaxed states' orbitals, suggested which charges could be stable with the Fermi level between about -0.2 and 1.2 eV on HSE06's scale below. No charge past ±4 was tried, nor past ±2 in a cell that differs from the clean one only by an O atom or an added H. r²SCAN relaxed the likeliest forms, and some that were built by rule, with the charge +1, 0 or −2. In each charge that it held, it also relaxed any new form among the lowest two that another learned potential found from those forms and 32 or more distortions. That search had two rounds, whose starts and forms are counted together, repeats included. The second had more and other distortions, and handed up to twice as many forms to r²SCAN. HSE06 relaxed the lowest of them and further starts, with the charge +1 or 0. Each charge's lowest state was then solved again, in every functional, with a free spin and a search for lower electronic states. A charge counts only if it stays at the defect. Its periodic images are removed by this study's own solution of Komsa and Pasquarello's model, with a Gaussian charge and a fitted dipole between layers of calculated permittivity, lined up at the far atoms. As a check, HSE06 relaxed each state again in a cell of twice the area, without that search. A layer's band edges are calculated apart, in the same functional on a k-mesh, and lined up by the potential at its inner atoms. They are the bulk material's, and lack a thin layer's confinement, though a monolayer's are those of the lone sheet. A crystal's have r²SCAN's shift from spin–orbit coupling, which nothing else has, and a glass's lie in the tails of its bands. No energy has vibrations or temperature.", "known_errors": "Against 10 measured levels of dangling bonds at Si and SiC under SiO₂, HSE06 was 0.58 eV off on average (28% of the gap). That failed our check, as it did no better between like cases than predicting no change. On Si its +1/0 levels were on average 0.31 eV too low (28%), and its 0/−1 levels 0.13 eV too high (12%). On SiC those of a C adatom over a second-layer C, which may not be the measured centre, were 2.01 eV too high (62%). Against 46 measured levels of main-group defects in bulk crystals, placed in the middle of such stacks' channels, HSE06 gave a value for 43, and was 0.13 eV off on average (7% of the gap). That missed our marks, but beat predicting no change between like cases. Against 24 measured levels of transition metals placed likewise, HSE06 was 0.18 eV off on average (13% of the gap). That passed our check. Against 9 measured levels in insulators, which are less surely assigned, HSE06 gave a value for 7, and was 0.54 eV off on average (8% of the insulator's calculated gap), mostly too low. That missed our marks, but beat predicting no change between like cases. Against 36 measured valence offsets at insulators, HSE06 was 0.73 eV off on average (36% of their size), mostly too low. That missed our marks, but beat predicting no change between like cases. HSE06's isotropic hyperfine couplings were a median of 22% from 9 measured ones. That missed our marks, but beat predicting no change between like cases. A 4×4 k-mesh moved r²SCAN's formation energies of seven defects by up to 0.03 eV (about 1%) in a stack on Si that is 12 Å wide, and a Si vacancy's by 0.18 eV (about 5%) in one of 11 Å. The search for forms had one round unless the method says two, and it can miss a lower one, above all in a glass. After one round, a harder search put some charge over 0.1 eV lower in r²SCAN in 18 of 70 random defects, by 0.55 eV on average (19% of those formation energies) and up to 1.3. After two, a third round did so in 8 of 50 others, by 0.47 eV on average (23% of those formation energies) and up to 1.0. A state with fewer than two unpaired electrons had our DFT code's light search for lower electronic states, and its standard one lowered none of 180 such states. In 139 defects, VASP's r²SCAN levels on the same structures differed by 0.02 eV on average (0.8% of the first layer's HSE06 gap).", "notes": ["None of the other charges that were tried gave HSE06 a deep level in that range. This cell can't show a shallow level."], "conventions": "Edges, levels and orbitals count from each functional's own valence edge of Si₀.₇₅Ge₀.₂₅, where that layer comes nearest to the defect. A formation energy has the Fermi level there, and exchanges atoms with O₂ molecules. Atoms keep their numbers in the clean stack. The near atoms' places count from the defect's centre, with z across the layers. Each is at its periodic image nearest that, so a bond may cross the cell's edge. An IAO charge is an atom's charge in our DFT code's intrinsic atomic orbitals.", "band_edges_eV": {"HSE06": {"Si₀.₇₅Ge₀.₂₅": {"valence": 0.0, "conduction": 0.9}, "amorphous SiO₂": {"valence": -3.83, "conduction": 3.64}}, "HISS": {"Si₀.₇₅Ge₀.₂₅": {"valence": 0.0, "conduction": 1.16}, "amorphous SiO₂": {"valence": -4.33, "conduction": 4.21}}, "TASK": {"Si₀.₇₅Ge₀.₂₅": {"valence": 0.0, "conduction": 0.82}, "amorphous SiO₂": {"valence": -3.57, "conduction": 4.93}}, "r²SCAN": {"Si₀.₇₅Ge₀.₂₅": {"valence": 0.0, "conduction": 0.55}, "amorphous SiO₂": {"valence": -3.22, "conduction": 3.14}}, "G₀W₀ from HSE06, in the bulk crystal, on HSE06's scale, with no like correction to the defect's levels": {"known_error": "G₀W₀'s edges aren't shown to be better than the hybrids'. It has no vertex terms or vibrations, its gap of Si is 1.41 eV, or 26% over the 1.12 measured at room temperature, and a start from r²SCAN made seven crystals' gaps 6 to 15% narrower.", "Si₀.₇₅Ge₀.₂₅": {"valence": -0.55, "conduction": 0.61}}}, "lowest held charges as the Fermi level rises through the gap of Si₀.₇₅Ge₀.₂₅": {"HSE06": ["0"], "HISS": ["0"], "TASK": ["0"], "r²SCAN": ["0"]}, "charge_states": [{"charge": "0", "formation_energy_eV": {"HSE06": -2.36, "HISS": -2.61, "r²SCAN": -2.54}, "in_HSE06": {"net_spin_moment_mu_B": 0, "atoms": [{"atom": "O232", "bonds_angstrom": {"Si66": 1.613, "Si68": 1.618}, "bond_angles_degrees": [150.0], "iao_charge": -0.92}, {"atom": "Si66", "bonds_angstrom": {"O232": 1.613, "Ge72": 2.339, "Ge55": 2.36, "Ge78": 2.361}, "bond_angles_degrees": [90.5, 108.5, 109.9, 113.4, 115.5, 116.2], "iao_charge": 0.62, "iao_charge_in_the_clean_stack": 0.07}, {"atom": "Si68", "bonds_angstrom": {"O232": 1.618, "Si67": 2.303, "Si76": 2.332, "Si60": 2.334}, "bond_angles_degrees": [95.0, 99.3, 113.2, 113.2, 113.9, 119.4], "iao_charge": 0.55, "iao_charge_in_the_clean_stack": 0.0}], "new_bonds_angstrom": {"Si66–O232": 1.61, "Si68–O232": 1.62}, "broken_bonds_angstrom": {"Si66–Si68": 3.12}, "largest_move_of_a_host_atom_angstrom": {"within 5 Å": 0.43, "beyond": 0.09}, "included_correction_for_periodic_images_eV": 0.0, "near_atoms_angstrom": {"O232": [0.0, 0.0, 0.0], "Si66": [-1.24, -1.04, 0.02], "Si68": [0.56, 1.52, 0.08], "Ge72": [0.25, -2.84, 0.06], "Si60": [1.74, 1.41, -1.93], "Si76": [1.72, 1.38, 2.1], "Ge55": [-2.48, -0.76, -1.96], "Ge78": [-2.51, -0.73, 1.98], "Si67": [-1.11, 3.1, 0.08], "Ge58": [2.97, -0.64, -1.96], "Si50": [1.62, -2.62, -1.89], "Ge81": [2.98, -0.66, 1.97], "Si82": [1.63, -2.64, 2.0], "Si48": [0.32, 1.25, -3.81], "Si39": [-1.04, -0.69, -3.87], "Ge87": [-1.01, -0.67, 3.91], "Si96": [0.31, 1.31, 3.99]}}, "change of HSE06's formation energy in a cell of twice the area, eV": -0.03, "higher_forms_without_the_electronic_search": {"r²SCAN": [{"eV_higher": 0.63, "net_spin_moment_mu_B": 0, "new_bonds_angstrom": {"Ge55–O232": 1.78, "Si66–O232": 1.61}, "broken_bonds_angstrom": {"Ge55–Si66": 3.24}}, {"eV_higher": 0.73, "net_spin_moment_mu_B": 0, "new_bonds_angstrom": {"Si75–O232": 1.62, "Ge78–O232": 1.78}, "broken_bonds_angstrom": {"Si75–Ge78": 3.19}}, {"eV_higher": 2.84, "net_spin_moment_mu_B": 0, "new_bonds_angstrom": {"Si57–O232": 1.73, "Si66–O232": 1.7}}]}}], "to_add_to_HSE06's_formation_energies_eV": {"with O from amorphous SiO₂ that is in equilibrium with the element Si": 4.29}, "charges_tried_and_not_held": {"HSE06": {"+1": "a hole lay in the stack's own filled states, wholly or in part"}, "r²SCAN": {"+1": "a hole lay in the stack's own filled states, wholly or in part"}}, "agreement_of_the_functionals": {"formation_energies_of_one_sign": "1 of 1"}, "run_times": ["r²SCAN relaxation in our DFT code, 16 runs (231 to 232 atoms): 51 to 309 s each on 16 vCPUs (AMD EPYC, AMD EPYC 9755, Intel Xeon).", "search of the defect's forms with the learned potential PET-MAD, 2 runs (232 atoms): 296 to 685 s each on 16 vCPUs (AMD EPYC, Intel Xeon).", "r²SCAN single point with a search for lower states in our DFT code, 2 runs (231 to 232 atoms): 155 to 263 s each on 16 vCPUs (AMD EPYC).", "r²SCAN rough single points on the proposed forms in our DFT code, 8 runs (232 atoms): 69 to 238 s each on 16 vCPUs (AMD EPYC, Intel Xeon).", "relaxations with a learned potential, and not DFT, 2 runs (232 atoms): 7 to 9 s each on one shared H100.", "HSE06 relaxation in our DFT code, 3 runs (231 to 232 atoms): 219 to 745 s each on 16 vCPUs (AMD EPYC, Intel Xeon).", "HSE06 single point with a search for lower states in our DFT code (231 atoms): 31 s on one H200.", "HSE06 single point with a search for lower states in our DFT code (232 atoms): 1,727 s on 32 vCPUs (Intel Xeon).", "HISS single point with a search for lower states in our DFT code (232 atoms): 48 s on one H100.", "HISS single point with a search for lower states in our DFT code (231 atoms): 48 s on one H200.", "TASK single point with a search for lower states in our DFT code (232 atoms): 12 s on one H100.", "TASK single point with a search for lower states in our DFT code (231 atoms): 124 s on 16 vCPUs (AMD EPYC).", "HSE06 relaxation in our DFT code (462 atoms): 39 s on one H200.", "HSE06 relaxation in our DFT code (463 atoms): 33 s on one H100."]}